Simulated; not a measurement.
{"material": "amorphous SiO₂/largely crystalline HfO₂ with an oxide layer of 50% Cs and 50% Tl", "family": "dipole layers between amorphous silica and largely crystalline hafnia", "design": {"dopant": "Tl", "codopant": "Cs", "share": 50}, "added_cations_1e14_per_cm2": {"Cs": 3.63, "Tl": 3.63}, "method": "Learned potentials made this structure. NEP89 quenched the two films, and PET-MAD relaxed them, and then, with every mass set to 25 u, melted the middle of the stack at 5000 K, held it at 3200 K for 4.5 ps, cooled it to 1400 K in 9 ps and then to 100 K, and relaxed it. r²SCAN at 500 eV (PAW, Γ point, dipole correction) then relaxed it for up to 12 steps, towards 0.12 eV/Å. Atoms tagged 0 stayed where the potentials put them, and those tagged 2 moved as one body. The undoped stacks' and crystalline oxides' values were calculated beforehand in the DFT code, with the same PAW files. A threshold shift is the vacuum step of a blank, which is the same stack with a layer of HfO₂, less this stack's.", "check_against_measurements": "This method missed its check: for six elements, differences between mean shifts were 0.32 V off, where 0.25 was allowed and predicting no change gives 0.44. That supports a large change's direction, and not its size. The other quantities are unchecked. No measured shift was compared for Cs. No measured shift was compared for Tl.", "limits": "There is no silicon channel, gate metal or fixed charge, and the layer was put at the interface by hand. The potentials have no explicit long-range electrostatics. PET-MAD's energies favour large dipoles more than r²SCAN's do, so it probably exaggerates differences between layers. The slab's free faces can set its gap. The melt's height is fixed by an assumed volume for each oxide, which the added thickness mostly repeats.", "note": "This is one small glass. Its step scatters from glass to glass by 0.6 to 1.2 V, depending on the layer, so only the mean of many is a prediction. A state's shares are as the DFT code divides it among the atoms, and another division would give other shares.", "zero_of_the_shifts": "The blank only adds HfO₂ to HfO₂, which should shift nothing, yet its vacuum step lies 0.26 ± 0.05 V from that of the stack with no layer, for an unknown cause. So the zero of these shifts is unsure by about that much, and those from the blank were mostly more negative than the measured ones.", "threshold_shift_of_all_cells_V": {"mean": -1.722, "standard_error": 0.103, "cells": 122, "mean_from_the_stack_with_no_layer": -1.457}, "r2SCAN": {"vacuum_step_hafnia_less_silica_eV": -1.048, "slab_gap_eV": 4.034, "highest_filled_state_shares": {"O": 0.68, "Si": 0.02, "Hf": 0.02, "Tl": 0.26, "Cs": 0.02}, "lowest_empty_state_shares": {"O": 0.31, "Si": 0.01, "Hf": 0.04, "Tl": 0.51, "Cs": 0.13}, "threshold_shift_V": -0.876, "largest_force_left_eV_per_angstrom": 0.072, "dopants": {"Cs": {"effective_coordination_number": 5.36, "oxygen_bond_angstrom": 3.068, "share_of_its_oxygens_on_Si": 0.37, "share_of_its_oxygens_on_Hf": 0.74}, "Tl": {"effective_coordination_number": 3.56, "oxygen_bond_angstrom": 2.56, "share_of_its_oxygens_on_Si": 0.85, "share_of_its_oxygens_on_Hf": 0.15}}, "Si_O_Si_bridges": 45, "oxygens_on_one_Si": 6, "O_O_bonds": 0}, "structure_from_the_learned_potentials": {"cell_angstrom": [10.5, 10.5, 30.0], "elements": "O O O O O Si O Si O O O O Si O Si O Si O Si O O O O Si O Si Si Si O Si O O O Si O Si Si O Si Si O O Si O O Si O Si O O O O O O O Si Si O O O O Si O O O O O O Si O O Si O O O O Hf O Hf Hf Hf Hf O O O O O O O Hf O O O O O O Hf O Hf Hf O O O O O O Hf O O O O Hf O Hf O O O Hf O Hf O O O O Hf O O O O O Hf Hf Hf O O Hf Hf O O Hf O Hf Hf Hf Tl Cs Cs O Tl Tl Tl Cs O O Cs O", "tags": "111010001010100110011111111010010001111111010010001100111010000001000010112111222221212221211121221211112122112121212222221122122212111112112112111111111111", "positions_angstrom": [[4.048, 2.273, 9.926], [2.355, 7.838, 10.134], [4.942, 3.77, 12.12], [7.817, 4.798, 8.13], [0.084, 4.089, 12.197], [1.522, 1.25, 6.379], [5.402, 3.393, 7.873], [4.64, 0.647, 6.51], [6.504, 0.088, 13.011], [2.52, 8.545, 5.559], [4.363, 4.928, 9.838], [1.077, 5.396, 6.86], [4.228, 0.764, 9.533], [9.558, 6.74, 8.091], [8.636, 4.002, 6.974], [9.657, 0.926, 9.652], [3.318, 8.488, 13.829], [3.071, 0.876, 6.265], [10.462, 2.067, 8.733], [4.386, 9.124, 12.784], [1.942, 8.339, 12.88], [7.71, 6.799, 10.011], [4.218, 1.285, 12.899], [9.917, 5.434, 11.574], [0.337, 1.404, 11.932], [1.333, 8.056, 11.39], [5.046, 0.016, 12.326], [1.106, 8.886, 6.277], [8.49, 5.777, 12.305], [4.436, 5.568, 5.878], [0.708, 10.421, 5.816], [0.746, 2.95, 9.874], [4.964, 9.688, 5.877], [10.241, 6.297, 6.672], [1.336, 2.779, 5.774], [7.786, 9.607, 13.116], [4.487, 5.226, 11.414], [8.852, 10.323, 12.102], [3.799, 2.85, 12.885], [10.06, 0.217, 11.11], [3.22, 5.782, 12.142], [9.57, 5.004, 10.056], [2.011, 4.146, 6.406], [0.442, 9.368, 10.956], [1.316, 8.785, 7.903], [4.153, 4.334, 8.358], [2.366, 2.955, 12.12], [5.995, 3.208, 6.349], [0.04, 7.7, 5.894], [4.352, 5.691, 7.499], [0.35, 6.757, 11.604], [8.225, 9.518, 14.681], [7.597, 3.036, 6.243], [9.241, 5.176, 6.004], [2.954, 10.252, 9.411], [0.922, 2.857, 11.465], [7.341, 6.757, 11.612], [9.753, 3.099, 7.715], [5.859, 6.124, 11.725], [5.626, 4.54, 5.484], [3.855, 8.33, 7.798], [4.02, 8.399, 6.168], [4.667, 7.1, 5.432], [5.421, 1.825, 5.745], [1.115, 1.322, 7.924], [7.443, 8.152, 12.42], [2.792, 3.655, 7.759], [5.012, 0.698, 8.095], [2.661, 8.774, 8.82], [3.067, 4.83, 5.364], [3.756, 7.137, 14.565], [8.626, 5.834, 9.06], [2.986, 8.136, 17.642], [8.46, 8.102, 17.474], [2.22, 2.01, 24.634], [7.552, 10.332, 18.826], [3.725, 9.842, 16.906], [5.736, 5.02, 20.784], [7.47, 8.407, 24.208], [2.219, 5.821, 23.112], [0.47, 8.408, 24.21], [0.47, 3.157, 24.21], [7.47, 6.934, 22.82], [0.483, 0.674, 19.08], [0.469, 9.659, 22.625], [0.437, 5.74, 18.857], [0.471, 1.686, 22.82], [5.721, 7.262, 24.634], [0.47, 4.409, 22.627], [7.73, 9.852, 16.762], [9.218, 9.701, 24.581], [7.923, 5.522, 18.741], [1.927, 3.172, 20.121], [9.574, 3.167, 19.967], [9.219, 2.01, 24.633], [9.165, 0.352, 20.92], [3.971, 8.407, 24.211], [7.469, 1.684, 22.819], [9.266, 7.039, 19.062], [5.719, 5.821, 23.112], [3.623, 3.474, 14.351], [7.291, 2.665, 19.252], [5.717, 0.225, 21.078], [4.207, 2.664, 19.349], [2.22, 7.26, 24.636], [2.188, 5.649, 20.99], [5.719, 0.572, 23.109], [9.22, 7.26, 24.635], [5.735, 8.228, 20.252], [9.018, 8.328, 20.532], [3.968, 4.407, 22.628], [2.144, 6.999, 19.086], [7.469, 9.658, 22.624], [4.151, 9.387, 20.606], [3.968, 9.657, 22.626], [2.258, 0.341, 20.951], [2.217, 9.702, 24.584], [2.219, 0.572, 23.11], [0.47, 6.935, 22.821], [9.22, 0.572, 23.108], [5.72, 2.011, 24.634], [5.719, 4.453, 24.586], [9.224, 5.62, 20.978], [8.829, 1.049, 17.044], [7.47, 3.156, 24.21], [3.97, 1.685, 22.821], [2.682, 1.048, 17.179], [3.969, 6.934, 22.824], [7.468, 4.408, 22.627], [2.217, 4.452, 24.587], [7.279, 9.451, 20.578], [9.22, 5.821, 23.111], [7.61, 4.341, 20.304], [3.543, 5.558, 18.819], [2.372, 8.335, 20.545], [2.545, 1.436, 19.178], [3.829, 4.358, 20.343], [9.219, 4.45, 24.583], [2.967, 9.586, 15.006], [0.478, 9.636, 20.42], [5.72, 9.702, 24.583], [0.468, 4.466, 20.512], [8.931, 1.397, 19.098], [3.97, 3.156, 24.211], [5.404, 5.302, 14.431], [8.891, 4.108, 16.351], [0.376, 8.189, 15.66], [0.448, 8.289, 18.866], [5.609, 2.379, 17.501], [6.52, 2.634, 10.264], [2.02, 5.356, 14.118], [1.118, 1.515, 14.893], [5.734, 9.845, 16.625], [3.957, 10.386, 18.937], [5.667, 6.784, 17.554], [5.195, 0.066, 10.708]]}, "structure_after_r2SCAN": {"cell_angstrom": [10.5, 10.5, 30.0], "elements": "O O O O O Si O Si O O O O Si O Si O Si O Si O O O O Si O Si Si Si O Si O O O Si O Si Si O Si Si O O Si O O Si O Si O O O O O O O Si Si O O O O Si O O O O O O Si O O Si O O O O Hf O Hf Hf Hf Hf O O O O O O O Hf O O O O O O Hf O Hf Hf O O O O O O Hf O O O O Hf O Hf O O O Hf O Hf O O O O Hf O O O O O Hf Hf Hf O O Hf Hf O O Hf O Hf Hf Hf Tl Cs Cs O Tl Tl Tl Cs O O Cs O", "tags": "111010001010100110011111111010010001111111010010001100111010000001000010112111222221212221211121221211112122112121212222221122122212111112112112111111111111", "positions_angstrom": [[4.005, 2.285, 9.892], [2.349, 7.804, 10.096], [4.908, 3.725, 12.09], [7.817, 4.798, 8.13], [0.034, 4.051, 12.196], [1.522, 1.25, 6.379], [5.402, 3.393, 7.873], [4.64, 0.647, 6.51], [6.47, 0.091, 12.974], [2.52, 8.545, 5.559], [4.366, 4.928, 9.826], [1.077, 5.396, 6.86], [4.213, 0.777, 9.517], [9.558, 6.74, 8.091], [8.636, 4.002, 6.974], [9.633, 0.914, 9.587], [3.291, 8.486, 13.711], [3.071, 0.876, 6.265], [10.462, 2.067, 8.733], [4.359, 9.1, 12.65], [1.913, 8.296, 12.792], [7.705, 6.794, 9.999], [4.184, 1.265, 12.868], [9.896, 5.405, 11.559], [0.282, 1.361, 11.879], [1.3, 8.023, 11.322], [5.02, 0.013, 12.279], [1.106, 8.886, 6.277], [8.48, 5.778, 12.3], [4.436, 5.568, 5.878], [0.708, 10.421, 5.816], [0.732, 2.947, 9.874], [4.964, 9.688, 5.877], [10.241, 6.297, 6.672], [1.336, 2.779, 5.774], [7.75, 9.606, 12.998], [4.477, 5.189, 11.401], [8.76, 10.291, 11.923], [3.758, 2.824, 12.87], [10.025, 0.184, 11.023], [3.206, 5.747, 12.118], [9.54, 4.97, 10.05], [2.011, 4.146, 6.406], [0.411, 9.337, 10.887], [1.316, 8.785, 7.903], [4.153, 4.334, 8.358], [2.32, 2.908, 12.113], [5.995, 3.208, 6.349], [0.04, 7.7, 5.894], [4.352, 5.691, 7.499], [0.325, 6.723, 11.54], [8.275, 9.543, 14.52], [7.597, 3.036, 6.243], [9.241, 5.176, 6.004], [2.955, 10.244, 9.422], [0.88, 2.824, 11.462], [7.319, 6.734, 11.589], [9.753, 3.099, 7.715], [5.861, 6.063, 11.704], [5.626, 4.54, 5.484], [3.855, 8.33, 7.798], [4.02, 8.399, 6.168], [4.667, 7.1, 5.432], [5.421, 1.825, 5.745], [1.115, 1.322, 7.924], [7.369, 8.14, 12.367], [2.792, 3.655, 7.759], [5.012, 0.698, 8.095], [2.661, 8.774, 8.82], [3.067, 4.83, 5.364], [3.749, 7.158, 14.479], [8.626, 5.834, 9.06], [2.936, 8.251, 17.429], [8.366, 8.186, 17.236], [2.12, 2.077, 24.316], [7.448, 10.446, 18.541], [3.679, 9.938, 16.671], [5.638, 5.095, 20.458], [7.37, 8.475, 23.889], [2.118, 5.888, 22.794], [0.369, 8.476, 23.892], [0.37, 3.224, 23.891], [7.37, 7.002, 22.501], [0.387, 0.749, 18.776], [0.369, 9.726, 22.307], [0.348, 5.799, 18.53], [0.37, 1.753, 22.501], [5.621, 7.33, 24.315], [0.37, 4.476, 22.309], [7.66, 9.933, 16.532], [9.117, 9.769, 24.262], [7.823, 5.597, 18.433], [1.834, 3.255, 19.815], [9.47, 3.258, 19.654], [9.118, 2.077, 24.315], [9.064, 0.44, 20.615], [3.87, 8.474, 23.892], [7.368, 1.752, 22.501], [9.178, 7.096, 18.799], [5.619, 5.888, 22.793], [3.596, 3.469, 14.323], [7.192, 2.769, 18.913], [5.622, 0.295, 20.765], [4.12, 2.764, 19.028], [2.119, 7.328, 24.317], [2.081, 5.738, 20.668], [5.618, 0.639, 22.791], [9.119, 7.328, 24.317], [5.639, 8.304, 19.935], [8.913, 8.41, 20.237], [3.867, 4.474, 22.31], [2.051, 7.066, 18.815], [7.369, 9.725, 22.305], [4.058, 9.459, 20.298], [3.867, 9.724, 22.308], [2.165, 0.421, 20.64], [2.117, 9.77, 24.265], [2.119, 0.639, 22.792], [0.37, 7.003, 22.502], [9.119, 0.64, 22.79], [5.619, 2.079, 24.316], [5.619, 4.52, 24.267], [9.134, 5.71, 20.655], [8.764, 1.14, 16.761], [7.369, 3.224, 23.892], [3.87, 1.752, 22.502], [2.601, 1.128, 16.899], [3.869, 7.001, 22.505], [7.367, 4.475, 22.308], [2.116, 4.519, 24.268], [7.177, 9.525, 20.274], [9.12, 5.889, 22.792], [7.511, 4.417, 19.99], [3.439, 5.625, 18.498], [2.283, 8.411, 20.262], [2.467, 1.527, 18.887], [3.732, 4.439, 20.024], [9.119, 4.518, 24.265], [2.893, 9.631, 14.806], [0.384, 9.722, 20.11], [5.62, 9.77, 24.264], [0.374, 4.538, 20.194], [8.835, 1.49, 18.806], [3.869, 3.224, 23.893], [5.39, 5.266, 14.354], [8.804, 4.178, 16.1], [0.324, 8.226, 15.504], [0.357, 8.351, 18.589], [5.504, 2.479, 17.177], [6.525, 2.616, 10.263], [2.024, 5.367, 14.115], [0.867, 1.504, 14.827], [5.676, 9.913, 16.344], [3.909, 10.515, 18.661], [5.578, 6.88, 17.284], [5.214, 0.112, 10.67]]}, "run_times": ["melt and quench of 2 cells with the learned potential PET-MAD, 64 runs (156 atoms): 1,880 to 4,487 s each on 4 vCPUs (AMD EPYC, Intel Xeon).", "r²SCAN relaxation, 124 runs (156 atoms): 123 to 1,184 s each on 16 vCPUs (AMD EPYC, Intel Xeon).", "HSE06 single point, 4 runs (156 atoms): 455 to 1,571 s each on 16 vCPUs (AMD EPYC, Intel Xeon)."]}